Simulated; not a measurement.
{"formula": "SrVHTeO6", "space_group": "P2_1/c", "property": "surface energy and band edges", "of": {"face": "(1 0 -1)", "termination": "O, with O (out of VO) at 0.49 Å, Sr (out of SrO) at 0.70 Å, O (out of SrO) at 0.80 Å, Te at 0.90 Å, V (out of VO) at 1.06 Å, HO at 1.26 Å and O at 2.02 Å beneath it as cut"}, "method": {"name": "r²SCAN on a slab, with HSE06 for the band edges that are marked so", "program": "dft", "known_error": "In our tests on ten faces, ionisation energies were on average 0.4 eV off in HSE06 and 0.8 in r²SCAN, and up to 1.1 and 1.7 too low (MgO), and seven faces' affinities 0.3 and 0.4 eV off on average, and up to 0.9 and 1.2; the surface energy is untested."}, "notes": ["The band edges are the crystal's own, and leave out the face's states in the gap.", "The cut isn't flat, but goes round some atoms.", "The cut breaks 9.2 Sr–O (2.51 to 2.59 Å) bonds per nm², for the two new faces together.", "The slab is bare and stoichiometric. A learned potential (PET-OMat) chose its cut and starting positions, from which r²SCAN relaxed it, with its middle held. A reconstruction may have been missed.", "The values leave out spin–orbit coupling.", "The remaining notes are on the crystal's structure and ground state.", "In our tests on thirteen oxides of pentavalent V, the gap in r²SCAN was from 13% narrower than the measured one to 30% wider, and more often wider."], "values": {"surface_energy_J_per_m2": 0.5, "ionisation_energy_eV": 6.44, "electron_affinity_eV": 2.78, "ionisation_energy_hse06_eV": 7.0, "electron_affinity_hse06_eV": 2.33, "gap_at_face_eV": 3.46, "filled_surface_states_above_valence_top_eV": 0.2, "tensile_surface_stress_averaged_over_directions_N_per_m": 0.1, "outer_atoms_move_out_from_slab_middle_A": {"O": 0.03}}, "structure": {"cell": {"a": 7.011, "b": 6.848, "c": 12.049, "beta": 101.08}, "sites": [["Sr", "4e", 0.0958, 0.0201, 0.3377], ["V", "4e", 0.3429, 0.1605, 0.6407], ["H", "4e", 0.0844, 0.5409, 0.4075], ["Te", "4e", 0.3055, 0.6592, 0.5784], ["O", "4e", 0.0855, 0.6377, 0.641], ["O", "4e", 0.1648, 0.661, 0.4224], ["O", "4e", 0.2109, 0.1922, 0.7399], ["O", "4e", 0.22, 0.5178, 0.0516], ["O", "4e", 0.3487, 0.1239, 0.0591], ["O", "4e", 0.4371, 0.5751, 0.8024]], "relaxed_in": "r²SCAN", "starting_structure": "a calculated one from the Materials Cloud three-dimensional crystals database, as copied in the data set Massive Atomic Diversity", "slab": {"atoms": 120, "thickness_A": 19.5, "surface_cell": {"a": 6.85, "b": 12.72, "gamma": 90.0}}}, "ground_state": {"method": "r²SCAN", "program": "dft", "energy_above_hull_meV_per_atom": 0, "magnetic_order": "none"}, "run_times": {"this_property": ["The learned potential PET-OMat, first guess at the structure, which DFT may not use (40 atoms): 16 s on 4 vCPUs (AMD EPYC).", "The learned potential PET-OMat, screening and relaxations of candidate slabs, 4 runs: from 4.9 min (at most 128 atoms, 1 face) to 20 min (at most 128 atoms, 12 faces) on 16 vCPUs (AMD EPYC), summing to 40 min.", "r²SCAN relaxation in a fixed cell, 10 runs (cell with vacuum): from 25 s (40 atoms, 9 k-points, 7 steps) to 2.8 min (120 atoms, 6 k-points, 6 steps) on 16 vCPUs (Intel Xeon), summing to 15 min.", "r²SCAN single point, 16 runs: from 9 s (40 atoms, 24 k-points) to 2.1 min (120 atoms, 6 k-points, cell with vacuum) on 16 vCPUs (Intel Xeon), summing to 9.4 min.", "r²SCAN single point, 2 runs (40 atoms, 4 k-points, cell with vacuum): 28 to 29 s each on 4 vCPUs (Intel Xeon).", "r²SCAN single point with band energies, 5 runs (cell with vacuum): from 67 s (80 atoms, 9 k-points, bands at 20 k-points) to 3.1 min (120 atoms, 6 k-points, bands at 14 k-points) on 16 vCPUs (Intel Xeon), summing to 10 min.", "r²SCAN single point with band energies, 2 runs (40 atoms, 12 k-points, bands at 1 k-point): 27 s each on 4 vCPUs (Intel Xeon).", "HSE06 single point with band energies (40 atoms, 12 k-points, bands at 3 k-points): 53 s on 16 vCPUs (Intel Xeon).", "HSE06 single point, 5 runs (cell with vacuum): from 68 s (40 atoms, 4 k-points) to 2.0 min (80 atoms, 2 k-points) on 16 vCPUs (Intel Xeon), summing to 7.2 min.", "Together these used 22 vCPU-hours.", "These runs were for 5 cuts of its faces together."]}}